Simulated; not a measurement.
{"formula": "SrCuScSe3", "space_group": "P2_1/m", "property": "point defect", "of": {"defect": "La on Sr's site"}, "method": {"name": "r²SCAN supercell at one k-point, searched from several starting structures in PBEsol, corrected for its size, and set against HSE06's band edges", "program": "VASP 6.6.1, with our DFT code for the band edges and the permittivity, and pydefect 0.10.1 for the correction"}, "notes": ["Charges from +1 to −1 were calculated, in a supercell of 48 atoms whose images lie 10.4 Å apart. There, at one mean-value k-point, away from Γ, VASP relaxed ten defect structures with PBEsol, and then, with r²SCAN, the best at each charge that the defect held. A relaxation stops, often at its first step in the second functional, once it is predicted to gain under 4 meV more in the first or 8 meV in the second, and that gain is counted. One that runs out of steps may have up to 50 meV left. The size correction (after Kumagai and Oba) uses a static permittivity of 12.4 to 18.1 by axis.", "Only the nearest neighbours are listed, so longer bonds may be left out.", "The remaining notes are on the crystal's structure and ground state.", "r²SCAN puts Cu's and Ag's filled d levels too high, so such a compound's gap is typically 0.6 to 1.1 eV too narrow, and can close."], "caution": "Some of these results are doubtful; see the notes after them.", "values": {"host_band_gap_eV": 1.3, "stable_charges": [1, 0], "transition_levels": [{"charges": "+1/0", "above_valence_band_eV": 1.27, "below_conduction_band_eV": 0.03, "kind": "shallow donor"}], "formation_energy_with_fermi_level_at_valence_band_top_eV": {"+1": -0.32, "0": 0.95}, "formation_energy_with_fermi_level_in_mid_gap_eV": 0.33, "growth_for_these_energies": {"favours_the_defect": "most", "chemical_potentials_from_elements_at_0_K_eV": {"La": -4.78, "Sr": -4.0}, "in_equilibrium_with": ["elemental Cu", "solid LaScSe₃ from our own calculations"]}}, "structure": {"cell": {"a": 8.25, "b": 3.975, "c": 8.936, "beta": 105.5}, "sites": [["Sr", "2e", 0.1986, 0.25, 0.2465], ["Cu", "2e", 0.0796, 0.25, 0.5853], ["Sc", "2e", 0.676, 0.25, 0.1618], ["Se", "2e", 0.1067, 0.25, 0.8649], ["Se", "2e", 0.5533, 0.25, 0.8432], ["Se", "2e", 0.7656, 0.25, 0.4726]], "relaxed_in": "r²SCAN", "starting_structure": "a calculated one from the Open Quantum Materials Database"}, "ground_state": {"method": "r²SCAN", "program": "our DFT code", "energy_above_hull_meV_per_atom": 6, "magnetic_order": "none"}, "notes_on_the_results": {"notes": ["Aligned by the mean electrostatic potential, HSE06's valence-band top lies 0.47 eV below r²SCAN's, and its conduction-band bottom 0.18 eV above r²SCAN's, whose gap is 0.65 eV with the supercell's settings. Unless it is said below, a deep level stays put while those edges move, so its depth changes by that edge's shift.", "The level (+1/0) is shallow: no deeper state of its electron was found by a search that began in PBEsol, and a hydrogen-like model with a calculated band mass of 0.57 free-electron masses binds it by roughly 0.032 eV.", "At a charge of +1, it has 7 Se at 3.08 to 3.28 Å and 3 Cu at 3.38 to 3.61 Å, where Sr had 7 Se at 3.11 to 3.29 Å and 3 Cu at 3.42 to 3.65 Å.", "Where La has a partly filled d or f shell, its levels are less sure, since r²SCAN misplaces such a shell. At a charge of −1 the extra electrons spread widely from each of the search's usual starting structures that settled in PBEsol, whose conduction band lies too low. So four distorted starting structures were relaxed again at a k-point where that band lies 0.22 eV higher. None gave a settled structure with those electrons localised in the gap. A DX centre isn't ruled out.", "With the Fermi level less than 0.32 eV above the valence-band top its energy is below zero, so it would form until it had pushed the Fermi level back.", "The remaining notes are on the crystal's structure and ground state.", "The crystal lies 6 meV per atom above another structure of this formula, one from OQMD in space group Cmcm."], "on_the_method": {"known_error": "Twenty donors' levels were 0.15 eV from measured ones on average, but the seven deeper than 0.1 eV were 0.4 off and the worst 1.4; formation energies were 0.5 eV off for Schottky and Frenkel pairs, nearly all in halides, and a like calculation of neutral oxygen vacancies was 0.8 eV off."}}, "run_times": {"this_property": ["Our DFT code, r²SCAN single point (12 atoms, 36 k-points): 12 s on 4 vCPUs (AMD EPYC).", "Our DFT code, HSE06 single point with band energies (12 atoms, 48 k-points, bands at 1 k-point): 1.7 min on 16 vCPUs (AMD EPYC).", "Our DFT code, r²SCAN single point with band energies (12 atoms, 72 k-points, bands at 4 k-points): 20 s on 4 vCPUs (AMD EPYC).", "Our DFT code, r²SCAN DFPT Γ-point phonons, permittivity and Born charges with their ground state (12 atoms, 144 k-points, further k-points of its own for the field's response): 2.5 min on 16 vCPUs (AMD EPYC).", "pydefect, finite-size charge corrections, 9 runs: 2 to 3 s each on 4 vCPUs (AMD EPYC), summing to 22 s.", "Its runs, timed or not, include those on the perfect crystal, and any on an element, but not those behind its hull of competing phases."]}}